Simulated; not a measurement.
{"formula": "YMg3Pd", "space_group": "P2_1/m", "property": "relaxed structure and formation energy", "method": {"name": "r²SCAN", "program": "dft", "known_error": "On alloys and other crystals with few anions or none in our tests, it missed measured formation enthalpies by 0.05 eV per atom and volumes by 1.5% on average. Its competing phases and elements may have used one too. Put on one zero, their energies agreed within 0.13 meV per atom in nine of ten, but about one magnetic run in fifty ended in another state."}, "notes": ["A learned potential took the relaxation's first steps, and DFT finished it. No distortion of lower symmetry was looked for, except any that an order of spins or orbitals brings, so the crystal may be unstable against one.", "The hull is built from a list of measured and predicted phases of these elements, in the same method. Most of those were relaxed by a learned potential and then loosely by DFT, which in a few left the potential's cell as it was.", "In our tests the cohesive energies of 22 transition metals missed by 0.4 eV per atom on average, and a compound carries its elements' errors in proportion.", "The states at the Fermi level are averaged over about 0.1 eV.", "A label such as Mg1 counts that element's sites, in the structure's order.", "Our list of phases has no other structure of this formula, so none was compared."], "structure": {"cell": {"a": 5.44, "b": 5.817, "c": 7.417, "beta": 108.01}, "sites": [["Y", "2e", 0.1028, 0.25, 0.3932], ["Mg", "2e", 0.0272, 0.25, 0.8963], ["Mg", "4f", 0.4953, 0, 0.7962], ["Pd", "2e", 0.669, 0.25, 0.5356]], "relaxed_in": "r²SCAN", "before_relaxation": {"source": "a calculated one from the Alexandria database", "space_group": "P2_1/m", "cell": {"a": 5.487, "b": 5.823, "c": 7.443, "beta": 108.31}, "sites": [["Y", "2e", 0.1015, 0.25, 0.3912], ["Mg", "2e", 0.0295, 0.25, 0.8968], ["Mg", "4f", 0.4954, 0, 0.7956], ["Pd", "2e", 0.6709, 0.25, 0.5367]]}}, "values": {"formation_energy_eV_per_atom": -0.403, "energy_above_hull_meV_per_atom": 28, "cohesive_energy_eV_per_atom": 3.07, "band_gap_eV": 0.0, "states_at_fermi_level_per_eV_per_atom": 0.46, "unenhanced_sommerfeld_coefficient_mJ_per_K2_per_mol_of_atoms": 1.08, "density_g_per_cm3": 3.99, "volume_Å3_per_atom": 22.32, "magnetic_order": "none", "dimensions_of_bonding": 3, "is_polar": false, "nearest_neighbours_Å": {"Mg–Pd": 2.76, "Y–Pd": 2.87}, "neighbours": {"Y": "4 Pd (1 at 2.87, 1 at 2.93 and 2 at 3.14 Å), 9 Mg at 3.28 to 3.58 Å and 2 Y at 3.65 Å", "Mg1": "1 Pd at 2.78 Å, 8 Mg at 3.12 to 3.35 Å and 3 Y (2 at 3.55 and 1 at 3.58 Å)", "Mg2": "2 Pd at 2.76 and 2.81 Å, 6 Mg at 2.91 to 3.23 Å and 3 Y (1 at 3.28, 1 at 3.42 and 1 at 3.44 Å)", "Pd": "5 Mg (2 at 2.76, 1 at 2.78 and 2 at 2.81 Å) and 4 Y (1 at 2.87, 1 at 2.93 and 2 at 3.14 Å)"}, "shortest_distances_of_other_pairs_Å": {"Pd–Pd": 3.39}, "lowest_mixture_of_other_formulas": [{"formula": "YMg2Pd", "space_group": "Cmcm", "share_of_atoms": 0.533, "formation_energy_eV_per_atom": -0.532, "structure_is_by_analogy": true}, {"formula": "YMg5Pd", "space_group": "Cmcm", "share_of_atoms": 0.467, "formation_energy_eV_per_atom": -0.316, "structure_is_by_analogy": true}], "energy_above_that_mixture_meV_per_atom": 28}, "notes_on_the_results": {"notes": ["The formation energy is relative to hcp Y (ferromagnetic in r²SCAN, unlike the real metal; the moments lower it by about 40 meV per atom), hcp Mg and fcc Pd (ferromagnetic in r²SCAN, unlike the real metal; the moments lower it by about 10 meV per atom).", "The relaxed crystal is itself among the listed phases, one from Alexandria.", "No lower state came from starting with parallel or opposed spins."]}, "run_times": {"relaxation_and_ground_state": ["The learned potential PET-MAD, first guess at the structure, which DFT may not use (10 atoms): 14 s on 4 vCPUs (AMD EPYC).", "r²SCAN single point, 11 runs: from 8 s (10 atoms, 144 k-points, light settings) to 51 s (20 atoms, 72 k-points, spin-polarised, light settings) on 4 vCPUs, summing to 4.3 min.", "r²SCAN single point (20 atoms, 72 k-points, spin-polarised, light settings): 10 s on 16 vCPUs (AMD EPYC).", "r²SCAN relaxation (10 atoms, 200 k-points, 5 steps): 9 s on 16 vCPUs (AMD EPYC).", "r²SCAN relaxation (10 atoms, 420 k-points, 5 steps): 4 s on one H100 GPU.", "r²SCAN single point with band energies (10 atoms, 200 k-points, bands at 309 k-points): 45 s on 4 vCPUs (Intel Xeon 6975P-C).", "Together these used 26 vCPU-minutes and 4 s of an H100."]}}